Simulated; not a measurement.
{"formula": "TiPtSi", "space_group": "F-43m", "property": "effective masses", "method": {"name": "r²SCAN without spin–orbit coupling or phonons, as the bare bands' conductivity masses, averaged over each edge's carriers at 300 K", "program": "The DFT code and BoltzTraP2 26.3.1", "known_error": "In our tests against HSE06 with spin–orbit coupling, r²SCAN's mean masses were 8% off for the electrons of 12 semiconductors and 13% off for the holes of nine, which were mostly too light."}, "notes": ["The distance to the next band is the least at one k-point, among the states within 0.1 eV of the edge.", "Spin–orbit coupling on its heavy atoms can change the masses markedly.", "Spin–orbit coupling splits a degenerate valence top, and in our tests on nine cubic crystals made the holes' density-of-states mass 1.8 times lighter.", "The remaining notes are on the crystal's structure and ground state.", "In an intermetallic compound, boride, carbide or silicide of a transition metal, the gap in r²SCAN can be too wide as well as too narrow.", "With spin–orbit coupling a gap in r²SCAN is usually too narrow, so it needn't be nearer the real one than the gap without."], "caution": "The crystal's structure or ground state is in some doubt; see the notes after the results.", "values": {"electron_mass_mₑ": 0.59, "electron_density_of_states_mass_mₑ": 1.3, "effective_density_of_conduction_states_at_300_K_per_cm3": 3.7e+19, "conduction_bottom_at": "X", "distance_to_the_next_conduction_band_eV": 0.31, "hole_mass_mₑ": 1.2, "hole_density_of_states_mass_mₑ": 5.7, "effective_density_of_valence_states_at_300_K_per_cm3": 3.4e+20, "valence_top_at": "Γ", "distance_to_the_next_valence_band_eV": 0.0}, "structure": {"cell": {"a": 5.868}, "sites": [["Ti", "4a", 0, 0, 0], ["Pt", "4c", 0.25, 0.25, 0.25], ["Si", "4b", 0.5, 0.5, 0.5]], "relaxed_in": "r²SCAN", "starting_structure": "a calculated one from the Alexandria database"}, "ground_state": {"method": "r²SCAN", "program": "dft", "energy_above_hull_meV_per_atom": 12, "magnetic_order": "none"}, "notes_on_the_results": {"notes": ["Three bands meet at the valence top, to within 5 meV.", "The remaining notes are on the crystal's structure and ground state.", "The crystal lies 12 meV per atom above another structure of this formula, one from the Materials Project in space group Pnma."]}, "run_times": {"this_property": ["r²SCAN single point with band energies, 7 runs (3 atoms, 6×6×6 k-mesh): from 4 s (bands at 1 k-point) to 8 s (bands at 320 k-points) on 4 vCPUs (AMD EPYC), summing to 46 s.", "BoltzTraP2, band interpolation and Boltzmann transport (3 atoms, 5 bands, 673 irreducible k-points): 42 s on 4 vCPUs (Intel Xeon).", "Together these used 5.9 vCPU-minutes."]}}